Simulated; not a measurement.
{"formula": "Ag4HgSi2S7", "space_group": "Cc", "property": "electric field gradients and quadrupole couplings", "method": {"name": "r²SCAN", "program": "dft", "known_error": "These runs use's own PAW data, which differ from the ground state's."}, "notes": ["The gradients are for atoms at rest. Vzz is the tensor's principal value of largest size. A coupling is the size of eQVzz/h, for the isotope's tabulated quadrupole moment Q (Stone, IAEA, INDC(NDS)-0833, 2021). A site's number counts its element's sites in the structure's order.", "Spin–orbit coupling is left out, which can move the gradients at and beside Hg. In our tests it moved some heavy elements' by next to nothing, and Bi's in Bi₂Se₃ by over half.", "We haven't compared a gradient at Hg with measurement, so the known error doesn't cover it.", "The remaining notes are on the crystal's structure and ground state.", "r²SCAN puts Cu's and Ag's filled d levels too high, so such a compound's gap is typically 0.6 to 1.1 eV too narrow, and can close."], "caution": "Some of these results are doubtful; see the notes after them.", "values": {"sites": {"Ag1": {"Vzz_1e21_V_per_m2": -6.17, "asymmetry": 0.76}, "Ag2": {"Vzz_1e21_V_per_m2": 8.32, "asymmetry": 0.49}, "Ag3": {"Vzz_1e21_V_per_m2": 3.47, "asymmetry": 0.23}, "Ag4": {"Vzz_1e21_V_per_m2": 5.09, "asymmetry": 0.26}, "Hg": {"Vzz_1e21_V_per_m2": 38.0, "asymmetry": 0.27, "Vzz_axis": "at 81° to its shortest bond (to S)", "isotope": "201Hg", "quadrupole_coupling_size_MHz": 356, "highest_NQR_line_MHz": 180}, "Si1": {"Vzz_1e21_V_per_m2": 3.39, "asymmetry": 0.57}, "Si2": {"Vzz_1e21_V_per_m2": 2.4, "asymmetry": 0.16}, "S1": {"Vzz_1e21_V_per_m2": -9.74, "asymmetry": 0.89, "isotope": "33S", "quadrupole_coupling_size_MHz": 16.4, "highest_NQR_line_MHz": 9.19}, "S2": {"Vzz_1e21_V_per_m2": 8.66, "asymmetry": 0.12, "isotope": "33S", "quadrupole_coupling_size_MHz": 14.5, "highest_NQR_line_MHz": 7.29}, "S3": {"Vzz_1e21_V_per_m2": 9.74, "asymmetry": 0.15, "isotope": "33S", "quadrupole_coupling_size_MHz": 16.3, "highest_NQR_line_MHz": 8.2}, "S4": {"Vzz_1e21_V_per_m2": -11.3, "asymmetry": 0.68, "isotope": "33S", "quadrupole_coupling_size_MHz": 19.0, "highest_NQR_line_MHz": 10.2}, "S5": {"Vzz_1e21_V_per_m2": 9.23, "asymmetry": 0.84, "isotope": "33S", "quadrupole_coupling_size_MHz": 15.5, "highest_NQR_line_MHz": 8.61}, "S6": {"Vzz_1e21_V_per_m2": -8.54, "asymmetry": 0.93, "isotope": "33S", "quadrupole_coupling_size_MHz": 14.3, "highest_NQR_line_MHz": 8.13}, "S7": {"Vzz_1e21_V_per_m2": 11.6, "asymmetry": 0.46, "isotope": "33S", "quadrupole_coupling_size_MHz": 19.5, "highest_NQR_line_MHz": 10.1}}}, "structure": {"cell": {"a": 17.298, "b": 6.697, "c": 10.551, "beta": 92.41}, "sites": [["Ag", "4a", 0, 0.0954, 0], ["Ag", "4a", 0.0646, 0.2739, 0.3649], ["Ag", "4a", 0.2174, 0.3046, 0.0668], ["Ag", "4a", 0.2758, 0.1708, 0.4532], ["Hg", "4a", 0.4316, 0.1592, 0.1908], ["Si", "4a", 0.1395, 0.1824, 0.7101], ["Si", "4a", 0.3482, 0.3282, 0.7813], ["S", "4a", 0.0545, 0.3259, 0.8217], ["S", "4a", 0.1091, 0.1144, 0.1686], ["S", "4a", 0.1616, 0.3414, 0.5456], ["S", "4a", 0.2436, 0.1739, 0.8443], ["S", "4a", 0.316, 0.3674, 0.2509], ["S", "4a", 0.3888, 0.1913, 0.6142], ["S", "4a", 0.4277, 0.2799, 0.9348]], "relaxed_in": "r²SCAN", "starting_structure": "a guess, made by putting other elements into another crystal's structure, and relaxing or resizing it with learned potentials"}, "ground_state": {"method": "r²SCAN", "program": "dft", "energy_above_hull_meV_per_atom": 3, "magnetic_order": "none"}, "notes_on_the_results": {"notes": ["Where the asymmetry is near 1, Vzz's sign and axis say little."]}, "run_times": {"this_property": ["r²SCAN single point with electric field gradients (28 atoms, 72 k-points): 2.6 min on 4 vCPUs (Intel Xeon)."]}}